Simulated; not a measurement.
{"material": "amorphous Ta₀.₉Be₀.₁O₂.₀₁N₀.₂₂ on monolayer WSe₂", "family": "amorphous insulators on monolayer channels", "design": {"channel": "WSe2", "host": "Ta", "guest": "Be", "share": 0.1, "nitrogen": 0.1}, "what": "band alignment of amorphous Ta₀.₉Be₀.₁O₂.₀₁N₀.₂₂ and monolayer WSe₂, as the mean of 16 stacks", "method": "A stack is periodic, with one perfect trigonal prismatic sheet of 12 formula units between the two faces of a film of the insulator. The film was melted and quenched alone by the learned potential PET-MAD, with every mass set to 25 u, and four hydrogens on each face, which extra anions balance (two H₂O in an oxide). Restraints kept it within 21 Å, the anions apart, and each hydrogen on an anion near its face. That potential, with D3's dispersion, laid the sheet on the film and set the stack's height. Then r²SCAN+rVV10 relaxed its atoms for up to about eight steps at Γ, and r²SCAN at one other k-point lined up the sheet and the film's middle by the potentials at their atoms. The insulator's edges are medians over 6 cells of the glass alone, which PET-MAD quenched and r²SCAN relaxed. They are from PBE0 with 1/ε∞ of exact exchange, in one snapshot of PET-MAD's zero-point and 300 K vibrations. The sheet is cut from the 2H crystal, as r²SCAN+rVV10 relaxes that. Its edges are the free sheet's in HSE06, each moved as spin–orbit coupling moves r²SCAN's. The code is our DFT code, but for the crystal, the spin–orbit shifts and the glass's ε∞, which are VASP's. The optical permittivity is from r²SCAN in VASP.", "check_against_measurements": {"summary": "This method failed its check, against 20 barriers for holes by photoemission on MoS₂ and WS₂ of one or more layers. A change of insulator was 1.31 eV off (root mean square), where 0.5 was allowed and predicting no change gives 1.28. The values were 1.0 eV off, and the worst, one each of TiO₂ and ZnO, 2.5 eV. Three changes of channel on silica were 0.95 eV off, against 0.57. Six conduction edges by internal photoemission were from 0.4 eV too low to 1.4 eV too high. These figures are from before hydrogen was tethered to the anions in the melt. The channel's gap, which the barrier for electrons subtracts, is unchecked, as are the density, the permittivity and the bonds.", "properties": {}}, "caveats": ["The barriers rest on the dipoles of the film's faces, which the potential and the assumed amount of hydrogen set, and the standard errors leave that out. The potential feels no long-range field, and nothing keeps a film unpolarised. So a stack's barriers are for the film's middle, between faces whose own can differ by 2 eV. An insulator that is grown on a sheet may meet it quite differently, and its screening of the sheet's gap isn't included.", "A stack has a gap if r²SCAN gives it over 0.3 eV at its one k-point. The others are averaged in, and the mean is unsound if they are the majority.", "By our own rule, a cell is partly crystallised if its cations' strongest Bragg peak is over half a perfect crystal's. Glassy ones have 0.15 to 0.4 of it, and some lie between.", "The hybrid's gaps of these glasses can miss those of real films by about 2 eV either way. Silica's is 9.9 eV against a measured 8.9 (Afanas'ev and Stesmans, 2000).", "The quick quench leaves defects in some films, such as molecules of water, or silicon with under four anions."], "percent_of_stacks_with_a_gap": 100.0, "channel_gap_ev": 1.763, "values": {"electron_barrier_ev": 0.131, "hole_barrier_ev": 2.779, "insulator_gap_ev": 4.673, "density_g_cm3": 7.085, "optical_permittivity": 4.242}, "standard_errors_of_sampling": {"electron_barrier_ev": 0.107, "hole_barrier_ev": 0.119, "insulator_gap_ev": 0.11, "density_g_cm3": 0.106, "optical_permittivity": 0.07}, "standard_deviation_between_stacks_ev": 0.374, "with_the_glass_edges_from": {"r2scan": {"electron_barrier_ev": -0.409, "hole_barrier_ev": 2.089}, "hse06": {"electron_barrier_ev": -0.051, "hole_barrier_ev": 2.627}, "dielectric_dependent_pbe0_at_rest": {"electron_barrier_ev": 0.247, "hole_barrier_ev": 2.945}}, "partly_crystallised_but_counted_with_the_rest": {"stacks": "0 of 16", "cells_of_the_glass": "0 of 6"}, "estimate_for_four_sheets": {"how": "No such stack was calculated. Four free sheets' edges are placed by the potentials at their outermost sheet's atoms, in the monolayer's line-up. They are from a 6×6 k-mesh, which can widen the gap by about 0.1 eV.", "electron_barrier_ev": 0.247, "hole_barrier_ev": 2.836, "channel_gap_ev": 1.59}, "definitions": "The barrier for holes is the channel's valence edge less the insulator's, and that for electrons is the insulator's conduction edge less the channel's. By our own rule, the glass's valence edge passes over one filled level for every 20 anions, which in oxides usually puts it 0.2 to 0.7 eV under the highest, and with nitrogen can put it further. Its conduction edge passes over up to as many empty levels that are spread over fewer than ten atoms.", "run_times": ["r²SCAN and HSE06 on the channel in our DFT code, 2 runs (3 to 12 atoms): 24 to 45 s each on 16 vCPUs (AMD EPYC, Intel Xeon).", "melt, quench and vibrations of the glass with PET-MAD, 6 runs (97 atoms): 979 to 2,559 s each on 4 vCPUs (AMD EPYC, Intel Xeon).", "r²SCAN relaxation of the glass in our DFT code, 6 runs (97 atoms): 176 to 738 s each on 16 vCPUs (AMD EPYC, Intel Xeon).", "levels of the glass in our DFT code, once with HSE06 and twice with dielectric-dependent PBE0, 6 runs (97 atoms): 195 to 451 s each on 16 vCPUs (AMD EPYC).", "melt and quench of the film with PET-MAD, 16 runs (138 atoms): 1,253 to 2,501 s each on 4 vCPUs (AMD EPYC, Intel Xeon).", "relaxation of the sheet on the film with PET-MAD and D3, 16 runs (174 atoms): 424 to 708 s each on 4 vCPUs (AMD EPYC, Intel Xeon).", "r²SCAN+rVV10 relaxation of the stack in our DFT code, 16 runs (174 atoms): 92 to 639 s each on 16 vCPUs (AMD EPYC, Intel Xeon)."]}